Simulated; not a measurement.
{"formula": "CsCeSe2", "space_group": "P6_3/mmc", "property": "electric field gradients and quadrupole couplings", "method": {"name": "r²SCAN+rVV10", "program": "dft", "known_error": "In our tests on 74 crystals, none a known magnet or with a U, 83 quadrupole couplings lay typically 10% from the measured ones, but small ones can be far off, and in four salts with nearly degenerate d orbitals Fe's Mössbauer splittings were mostly 1.6 to 3 times too large."}, "notes": ["The gradients are for atoms at rest. Vzz is the tensor's principal value of largest size. A coupling is the size of eQVzz/h, for the isotope's tabulated quadrupole moment Q (Stone, IAEA, INDC(NDS)-0833, 2021).", "Spin–orbit coupling is left out, which can move the gradients at and beside Ce. In our tests it moved some heavy elements' by next to nothing, and Bi's in Bi₂Se₃ by over half.", "The gradients are those of the magnetic state, whose order, uneven filling of the orbitals or slight distortion can give a site a gradient or an asymmetry that the structure's symmetry forbids. Where it makes a site's atoms differ, the largest is given. An NQR line leaves out the hyperfine field of that order, which would split it.", "The remaining notes are on the crystal's structure and ground state.", "r²SCAN leaves the 4f electron of trivalent Ce at the Fermi level, which can make an insulator a metal. A partly filled 4f shell has several states in r²SCAN, and a calculation can end in one that is up to 0.1 eV per atom above the lowest.", "r²SCAN+rVV10 can choose the wrong magnetic order, or give one to a crystal that really has none."], "caution": "The crystal's structure or ground state is in some doubt; see the notes after the results.", "values": {"sites": {"Cs": {"Vzz_1e21_V_per_m2": -12.7, "asymmetry": 0.0, "Vzz_axis": "along c", "isotope": "133Cs", "quadrupole_coupling_size_MHz": 1.05, "highest_NQR_line_MHz": 0.226}, "Ce": {"Vzz_1e21_V_per_m2": null}, "Se": {"Vzz_1e21_V_per_m2": 0.41, "asymmetry": 0.04}}}, "structure": {"cell": {"a": 4.403, "c": 16.605}, "sites": [["Cs", "2c", "1/3", "2/3", 0.25], ["Ce", "2a", 0, 0, 0], ["Se", "4f", "1/3", "2/3", 0.596]], "relaxed_in": "r²SCAN+rVV10", "starting_structure": "a calculated one from the Open Quantum Materials Database"}, "ground_state": {"method": "r²SCAN+rVV10", "program": "dft", "energy_above_hull_meV_per_atom": 0, "magnetic_order": "antiferromagnetic", "kind_of_order_is_decided_in_this_method": false}, "notes_on_the_results": {"notes": ["In 10²¹ V/m², Vzz comes out as +3.66 (asymmetry 0.02) at Ce. That isn't given as a value, since the f shell may be partly filled, and this calculation can't be relied on for which of its orbitals are filled.", "The remaining notes are on the crystal's structure and ground state.", "The magnetic order is undecided, since the lowest states are too close to rank with confidence.", "The gap depends on the order: in r²SCAN+rVV10 and on the same k-points, another state, with a net moment of 1.0 μB per formula unit, has a gap that is 0.07 eV narrower.", "Beside the open 4f shell of trivalent Ce, the gap in r²SCAN+rVV10 usually opens at the 4f levels, and one of this size was typically a third of HSE06's in our tests."]}, "run_times": {"this_property": ["r²SCAN+rVV10 single point with electric field gradients (16 atoms, 150 k-points, spin-polarised): 43 s on 16 vCPUs (AMD EPYC)."]}}